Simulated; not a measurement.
{"material": "HfO2 with Ce on 6.25% of the cation sites, as a (001) film at -3% biaxial strain", "series": ["Fluorite oxides with 2 Ce on cation sites, in a cell of 32 formula units, as a (001) film at -3% strain: the host changes", "HfO2 with 2 X on cation sites, in a cell of 32 formula units, as a (001) film at -3% strain: the element X changes", "HfO2 with 2 Ce on cation sites, in a cell of 32 formula units, as a (001) film: the strain changes"], "method": "Plane-wave PAW DFT in our DFT code, with static nuclei, in a neutral periodic cell of 32 formula units, Hf30Ce2O64. Structures were searched with the learned potential PET-MAD, which also proposed the steps, and relaxed on r²SCAN+rVV10's forces at the k-point (¼, ¼, ¼). Values in r²SCAN, PBEsol and LDA are each relaxed again in that functional, on its own lattice, and HSE06's are single points on the r²SCAN+rVV10 structures. Energies, gaps and charges are taken on four k-points that include Γ, after a search for lower electronic states, which also tries spin in the main method, and in the others if the gap is narrow. A gap is between the last filled and the first empty level there, a defect's included. The smooth cutoff is centred at 570 eV, or 510 eV in HSE06. The film is a bulk cell with no surfaces, whose plane is held at this strain from the same composition's stress-free polar phase (positive is tensile). It can stretch and shear out of that plane. The polar phase's long axis is a, its polar and spacer layers alternate along b, and its polar axis is c. Space groups are those of the pure oxides. The starting state was tested for a plateau by relaxing its atoms further, towards 0.001 eV/Å, and then its cell if they moved, and any fall of over 0.5 meV per formula unit was kept. The reversed states and any minimum on a route weren't tested so. The cations are in one fixed quasi-random arrangement. Coordinations are Hoppe's effective ones, with their weighted bond lengths. The dopants' and vacancies' sites aren't searched again in the reversed state, so it can differ in energy. Uniform reversal is a climbing elastic band on which the rows of anions along c are held in step, as is the ions' net shift along a and b. The atoms are otherwise free. A barrier is its top over the starting state. That top wasn't tested for a second unstable direction, so a lower way may lie beside it. The polarisation is half the charge that a reversal moves along c, by Berry phases. Those phases, and the images' and the reversed state's energies, are at (¼, ¼, ¼). The steepest slope is the field along c at which the band's own path would run downhill throughout. Nothing is relaxed in a field, so it only estimates the intrinsic coercive field. Real films switch by nuclei and moving walls, at lower fields. The free path holds no atoms, and its barrier depends on the cell's size. It was searched with PET-MAD, on which its way between the saddles rests. The other methods have only the saddle that is highest in the main one.", "known_errors": ["The checks against measurements give mean differences, for r²SCAN+rVV10 unless another method is named. Our marks were set beforehand. A value's is in brackets, and changes between compositions or stresses have to be within 50% of their size, with 80% going the right way.", "The polarisation by the tetragonal route, against spontaneous ones inferred from Y-doped HfO2 films: 12% off on 3 values (mark 20%). This met our marks.", "That polarisation, against √3 times the remanent one of (111) HfO2 films with Ce, Y or Zr: 2.1 times as large on 5 values (mark 20%); the changes are 46% off; 2 of 2 go the right way. This missed our marks. A remanent value counts only the part of a film that is polar and switches.", "The steepest slope of a uniform reversal's energy against its polarisation, on the route where it's least, against the coercive fields along c of (111) HfO2 films with Ce, Y or Zr: 7.7 times as large on 5 values (mark 50%). This missed our marks. Films switch by nuclei and moving walls.", "Barriers have no measured values. Other dopants weren't checked, nor the effects of vacancies or strain.", "VASP's r²SCAN+rVV10 differs by 4% on 22 barriers (of 74 meV per formula unit on average).", "In undoped crystals, on 24 barriers (of 106 meV per formula unit on average), the differences from the RPA are 5% for r²SCAN+rVV10, 7% for r²SCAN, 5% for PBEsol, 9% for LDA and 12% for HSE06.", "The free path is searched twice, the second time harder, and the lower sound one is kept. ", "Our DFT code warns that the Berry phases' mesh is coarse, but 2×2×4 k-points changed 15 polarisations by 0.3% at most.", "Another quasi-random arrangement of the dopants changed 48 uniform barriers by 11% on average, and 37 meV per formula unit at most."], "doubts": ["Some of these results are doubtful; see the notes after them."], "starting_state": {"r²SCAN+rVV10": {"a_b_c_A": [5.094, 4.895, 5.182], "angles_deg": [89.6, 90.0, 90.0], "volume_per_cation_site_A3": 32.3, "by_element": {"Ce": {"coordination": 6.6, "bond_A": 2.234, "bader_charge_e": 2.4}, "Hf": {"coordination": 6.8, "bond_A": 2.11, "bader_charge_e": 2.72}, "O": {"coordination": 3.4, "bond_A": 2.113, "bader_charge_e": -1.35}}, "mean_anion_shifts_from_fluorite_A": {"tetragonal_along_a": 0.332, "polar_along_c": 0.297, "antipolar_along_c": 0.302}, "mean_stress_in_the_plane_GPa": -15.7}, "gap_eV": {"r²SCAN+rVV10": 2.51, "HSE06": 4.18}}, "uniform_reversal": {"by the tetragonal structure": {"motion": "The threefold oxygens go back through their fluorite sites, and the same layers end polar.", "barrier_meV_per_formula_unit": {"r²SCAN+rVV10": 76.4, "r²SCAN": 76.8, "PBEsol": 66.4, "LDA": 61.2, "HSE06": 66.7}, "polarisation_uC_per_cm2": {"r²SCAN+rVV10": 60.4, "r²SCAN": 59.0, "PBEsol": 60.2, "LDA": 61.4}, "steepest_slope_as_a_field_there_and_back_MV_per_cm": {"r²SCAN+rVV10": [18.2, 17.8], "r²SCAN": [18.0, 17.6], "PBEsol": [17.0, 16.5], "LDA": [16.0, 15.6]}, "reversed_state's_energy_meV_per_formula_unit": {"r²SCAN+rVV10": 3.6, "r²SCAN": 3.5, "PBEsol": 3.0, "LDA": 3.3}, "r²SCAN+rVV10": {"band": "It began as a straight one by the undistorted tetragonal structure, since a band by way of the relaxed tetragonal minimum was higher.", "anions'_mean_travel_against_the_cations_A": 0.595, "effective_charge_of_an_anion_over_that_travel_e": -2.05, "images": {"charge_switched_uC_per_cm2": [0.0, 7.1, 14.1, 22.0, 33.3, 42.9, 60.5, 77.9, 87.9, 98.8, 106.7, 113.7, 120.8], "energy_meV_per_formula_unit": [0.0, 10.0, 33.7, 60.0, 74.8, 69.2, 58.9, 70.0, 76.3, 62.3, 36.6, 13.3, 3.6], "largest_force_left_eV_per_A": 0.03}}, "top": {"r²SCAN+rVV10": {"a_b_c_A": [5.094, 4.895, 5.171], "angles_deg": [90.5, 90.0, 90.0], "volume_per_cation_site_A3": 32.23, "by_element": {"Ce": {"coordination": 7.3, "bond_A": 2.253, "bader_charge_e": 2.4}, "Hf": {"coordination": 6.6, "bond_A": 2.112, "bader_charge_e": 2.73}, "O": {"coordination": 3.3, "bond_A": 2.118, "bader_charge_e": -1.35}}, "mean_anion_shifts_from_fluorite_A": {"tetragonal_along_a": 0.255, "polar_along_c": -0.123, "antipolar_along_c": -0.084}, "mean_stress_in_the_plane_GPa": -16.3}, "gap_eV": {"r²SCAN+rVV10": 2.7, "HSE06": 4.3}}}, "with the layers changing roles": {"motion": "The spacer layers turn polar as the polar ones turn into spacers. Halfway is the Pbcn structure, or the tetragonal one where the antipolar shift vanishes.", "barrier_meV_per_formula_unit": {"r²SCAN+rVV10": 75.5, "r²SCAN": 75.9, "PBEsol": 65.9, "LDA": 60.7, "HSE06": 66.0}, "polarisation_uC_per_cm2": {"r²SCAN+rVV10": 60.4, "r²SCAN": 58.9, "PBEsol": 60.2, "LDA": 61.4}, "steepest_slope_as_a_field_there_and_back_MV_per_cm": {"r²SCAN+rVV10": [18.5, 18.5], "r²SCAN": [18.2, 18.2], "PBEsol": [17.3, 17.3], "LDA": [16.3, 16.4]}, "reversed_state's_energy_meV_per_formula_unit": {"r²SCAN+rVV10": 0.0, "r²SCAN": 0.0, "PBEsol": 0.0, "LDA": 0.0}, "antipolar_shift_near_halfway_A": {"r²SCAN+rVV10": 0.0, "r²SCAN": 0.0, "PBEsol": 0.0, "LDA": 0.0}, "r²SCAN+rVV10": {"anions'_mean_travel_against_the_cations_A": 0.595, "effective_charge_of_an_anion_over_that_travel_e": -2.05, "images": {"charge_switched_uC_per_cm2": [0.0, 8.9, 16.8, 23.7, 33.0, 43.7, 62.7, 78.5, 87.7, 98.2, 105.5, 112.2, 120.7], "energy_meV_per_formula_unit": [0.0, 15.9, 44.5, 65.4, 75.5, 68.5, 57.9, 69.9, 75.5, 62.5, 39.0, 14.6, 0.0], "largest_force_left_eV_per_A": 0.04}}, "top": {"r²SCAN+rVV10": {"a_b_c_A": [5.094, 4.895, 5.171], "angles_deg": [89.7, 90.1, 90.0], "volume_per_cation_site_A3": 32.23, "by_element": {"Ce": {"coordination": 7.4, "bond_A": 2.257, "bader_charge_e": 2.41}, "Hf": {"coordination": 6.6, "bond_A": 2.111, "bader_charge_e": 2.73}, "O": {"coordination": 3.3, "bond_A": 2.118, "bader_charge_e": -1.35}}, "mean_anion_shifts_from_fluorite_A": {"tetragonal_along_a": 0.255, "polar_along_c": -0.122, "antipolar_along_c": 0.084}, "mean_stress_in_the_plane_GPa": -16.4}, "gap_eV": {"r²SCAN+rVV10": 2.7, "HSE06": 4.29}}}, "across the cation planes": {"motion": "The threefold oxygens go on through a plane of cations, by the Pbcm structure. That moves charge the opposite way to the other two routes.", "barrier_meV_per_formula_unit": {"r²SCAN+rVV10": 118.9, "r²SCAN": 128.6, "PBEsol": 119.0, "LDA": 119.0, "HSE06": 135.3}, "polarisation_uC_per_cm2": {"r²SCAN+rVV10": 68.2, "r²SCAN": 68.9, "PBEsol": 68.4, "LDA": 69.4}, "steepest_slope_as_a_field_there_and_back_MV_per_cm": {"r²SCAN+rVV10": [18.6, 18.6], "r²SCAN": [19.4, 19.3], "PBEsol": [19.3, 19.2], "LDA": [21.1, 21.0]}, "reversed_state's_energy_meV_per_formula_unit": {"r²SCAN+rVV10": -0.2, "r²SCAN": -0.1, "PBEsol": -0.2, "LDA": -0.2}, "r²SCAN+rVV10": {"anions'_mean_travel_against_the_cations_A": 0.701, "effective_charge_of_an_anion_over_that_travel_e": -1.96, "images": {"charge_switched_uC_per_cm2": [0.0, 10.6, 23.8, 36.6, 48.4, 58.8, 64.8, 67.0, 69.5, 72.3, 78.2, 87.9, 99.9, 112.8, 125.8, 136.3], "energy_meV_per_formula_unit": [0.0, 17.6, 64.6, 105.1, 119.2, 107.7, 91.2, 82.2, 83.5, 93.4, 108.3, 118.4, 104.1, 63.3, 17.1, -0.2], "largest_force_left_eV_per_A": 0.03}}, "top": {"r²SCAN+rVV10": {"a_b_c_A": [5.094, 4.895, 5.172], "angles_deg": [90.0, 89.9, 90.0], "volume_per_cation_site_A3": 32.24, "by_element": {"Ce": {"coordination": 6.5, "bond_A": 2.247, "bader_charge_e": 2.4}, "Hf": {"coordination": 6.3, "bond_A": 2.102, "bader_charge_e": 2.71}, "O": {"coordination": 3.1, "bond_A": 2.1, "bader_charge_e": -1.34}}, "mean_anion_shifts_from_fluorite_A": {"tetragonal_along_a": 0.391, "polar_along_c": 0.55, "antipolar_along_c": 0.563}, "mean_stress_in_the_plane_GPa": -10.1}, "gap_eV": {"r²SCAN+rVV10": 2.32, "HSE06": 3.96}}}}, "easiest_uniform_route": {"r²SCAN+rVV10": "with the layers changing roles or by the tetragonal structure (within 2 meV)", "r²SCAN": "with the layers changing roles or by the tetragonal structure (within 2 meV)", "PBEsol": "with the layers changing roles or by the tetragonal structure (within 2 meV)", "LDA": "with the layers changing roles or by the tetragonal structure (within 2 meV)", "HSE06": "with the layers changing roles or by the tetragonal structure (within 2 meV)"}, "lowest_free_path_found": {"search": "PET-MAD relaxed 14 paths, towards 3 reversed states. The one that was kept, by its r²SCAN+rVV10 top, began as the route across the cation planes, taken by single rows of oxygen. It has 5 high summits in PET-MAD, of which r²SCAN+rVV10 refined 1.", "barrier_meV_per_formula_unit": {"r²SCAN+rVV10": 33.7, "r²SCAN": 37.3, "PBEsol": 34.3, "LDA": 34.6, "HSE06": 39.6}, "PET-MAD": {"deepest_well_on_the_way_under_both_polar_states_meV_per_formula_unit": 34}, "r²SCAN+rVV10": {"barrier_eV_per_cell": 1.08, "barrier_over_the_lowest_uniform_one": 0.45, "rows_of_oxygen_at_the_top": {"under a fifth of the way": 5, "on their way": 3, "over four fifths of the way": 0}}, "top": {"r²SCAN+rVV10": {"a_b_c_A": [5.094, 4.895, 5.181], "angles_deg": [89.2, 89.9, 90.0], "volume_per_cation_site_A3": 32.29, "by_element": {"Ce": {"coordination": 6.4, "bond_A": 2.231, "bader_charge_e": 2.4}, "Hf": {"coordination": 6.7, "bond_A": 2.109, "bader_charge_e": 2.72}, "O": {"coordination": 3.3, "bond_A": 2.11, "bader_charge_e": -1.35}}, "mean_anion_shifts_from_fluorite_A": {"tetragonal_along_a": 0.345, "polar_along_c": 0.454, "antipolar_along_c": 0.463}, "mean_stress_in_the_plane_GPa": -13.4}, "gap_eV": {"r²SCAN+rVV10": 2.45, "HSE06": 4.1}}}, "changes": {"from": "HfO2 with Ce on 6.25% of the cation sites, as a (001) film at 0% biaxial strain", "the barrier to uniform reversal by the tetragonal structure, in meV per formula unit": {"r²SCAN+rVV10": 1.4, "PBEsol": -2.1, "LDA": -5.5, "HSE06": -3.2, "methods_agree_on_the_sign": "too close to tell among these, but there is no value in r²SCAN", "note": "The other case's record lists a doubt on this."}, "the barrier to uniform reversal with the layers changing roles, in meV per formula unit": {"r²SCAN+rVV10": 0.6, "r²SCAN": 1.5, "PBEsol": -2.6, "LDA": -5.9, "HSE06": -3.9, "methods_agree_on_the_sign": "too close to tell"}, "the barrier to uniform reversal across the cation planes, in meV per formula unit": {"r²SCAN+rVV10": -47.7, "r²SCAN": -51.9, "PBEsol": -49.3, "LDA": -44.4, "HSE06": -61.3, "methods_agree_on_the_sign": "yes"}, "the barrier on the lowest free path found, in meV per formula unit": {"r²SCAN+rVV10": -5.5, "r²SCAN": -1.9, "PBEsol": -1.1, "LDA": -3.0, "HSE06": -2.1, "methods_agree_on_the_sign": "too close to tell"}, "the polarisation that reverses by the tetragonal structure, in μC/cm²": {"r²SCAN+rVV10": 8.8, "r²SCAN": 9.5, "PBEsol": 8.5, "LDA": 7.5, "methods_agree_on_the_sign": "yes"}, "the polarisation that reverses across the cation planes, in μC/cm²": {"r²SCAN+rVV10": -1.2, "r²SCAN": -1.9, "PBEsol": -1.0, "LDA": 0.2, "methods_agree_on_the_sign": "too close to tell"}}, "r²SCAN+rVV10_structure_at_the_top_with_the_layers_changing_roles": {"cell_A": [[10.188, 0.0, 0.0], [0.0, 9.789, 0.0], [-0.013, 0.06, 10.342]], "fractional_positions": {"Ce": "0.0026 0.9999 0.0228; 0.2451 0.5027 0.2709", "Hf": "0.0071 0.9998 0.5270; 0.9902 0.2577 0.2807; 0.9931 0.2575 0.7767; 0.0021 0.5000 0.0228; 0.0092 0.4962 0.5297; 0.9882 0.7577 0.2795; 0.9942 0.7504 0.7718; 0.2425 0.9978 0.2790; 0.2460 0.9983 0.7738; 0.2575 0.2515 0.0227; 0.2599 0.2557 0.5275; 0.2449 0.4980 0.7781; 0.2613 0.7596 0.0274; 0.2557 0.7554 0.5294; 0.5073 0.9993 0.0270; 0.5080 0.9977 0.5286; 0.4944 0.2508 0.2763; 0.4950 0.2541 0.7767; 0.5058 0.4972 0.0271; 0.5061 0.5008 0.5273; 0.4956 0.7587 0.2795; 0.4929 0.7537 0.7782; 0.7446 0.0026 0.2776; 0.7432 0.9955 0.7773; 0.7544 0.2548 0.0284; 0.7569 0.2573 0.5298; 0.7426 0.4985 0.2781; 0.7418 0.4979 0.7781; 0.7534 0.7497 0.0271; 0.7564 0.7550 0.5263", "O": "0.1598 0.1168 0.1346; 0.0867 0.1096 0.3758; 0.1629 0.1089 0.6239; 0.1032 0.1184 0.8720; 0.1010 0.3643 0.1446; 0.1359 0.3631 0.4061; 0.1094 0.3663 0.6516; 0.1441 0.3676 0.8992; 0.1531 0.6133 0.1125; 0.0900 0.6208 0.3891; 0.1584 0.6132 0.6325; 0.0870 0.6055 0.8705; 0.1142 0.8611 0.1566; 0.1437 0.8697 0.4034; 0.1063 0.8677 0.6494; 0.1453 0.8624 0.8935; 0.4078 0.1374 0.1321; 0.3387 0.1432 0.3797; 0.4100 0.1381 0.6334; 0.3475 0.1372 0.8822; 0.3620 0.3799 0.1387; 0.3980 0.3821 0.4014; 0.3578 0.3854 0.6480; 0.3948 0.3863 0.8943; 0.4066 0.6389 0.1353; 0.3509 0.6447 0.3916; 0.4079 0.6378 0.6363; 0.3414 0.6401 0.8836; 0.3595 0.8869 0.1501; 0.3940 0.8905 0.3984; 0.3582 0.8842 0.6487; 0.3939 0.8858 0.8989; 0.6539 0.1140 0.1337; 0.5904 0.1114 0.3824; 0.6597 0.1140 0.6330; 0.5969 0.1153 0.8835; 0.6065 0.3663 0.1477; 0.6442 0.3658 0.3976; 0.6074 0.3680 0.6481; 0.6423 0.3682 0.8987; 0.6552 0.6117 0.1326; 0.5932 0.6133 0.3824; 0.6580 0.6146 0.6338; 0.5928 0.6148 0.8843; 0.6062 0.8663 0.1465; 0.6434 0.8676 0.3975; 0.6070 0.8670 0.6492; 0.6418 0.8672 0.8984; 0.8960 0.1405 0.1446; 0.8388 0.1432 0.3862; 0.9116 0.1439 0.6316; 0.8465 0.1334 0.8862; 0.8535 0.3880 0.1471; 0.8915 0.3911 0.3996; 0.8581 0.3887 0.6504; 0.8909 0.3791 0.8992; 0.9079 0.6400 0.1333; 0.8384 0.6441 0.3790; 0.9071 0.6412 0.6283; 0.8429 0.6305 0.8874; 0.8510 0.8798 0.1524; 0.8927 0.8899 0.3977; 0.8557 0.8895 0.6435; 0.8863 0.8745 0.8894"}}, "notes_on_the_results": {"doubts": ["In PET-MAD the free path passes through a structure 34 meV per formula unit below both polar states. The barrier that is given counts from the start, and the climb out of that structure is larger."]}, "run_times": ["tighter r²SCAN+rVV10 relaxations of the phases in our DFT code, 7 runs (96 atoms): 58 to 197 s each on 8 vCPUs (AMD EPYC, Intel Xeon).", "one route's r²SCAN+rVV10 relaxations and elastic bands in our DFT code, with starts and steps from PET-MAD, 4 runs (96 atoms): 777 to 2,407 s each on 8 vCPUs (AMD EPYC, Intel Xeon).", "a search for paths with PET-MAD, and its r²SCAN+rVV10 saddles in our DFT code, 2 runs (96 atoms): 1,523 to 2,099 s each on 16 vCPUs (AMD EPYC, Intel Xeon).", "r²SCAN+rVV10 single points in our DFT code, with a search for lower electronic states and Bader charges (96 atoms): 2,159 s on 8 vCPUs (Intel Xeon).", "the phases, bands and saddle relaxed again in r²SCAN, in our DFT code, with steps from PET-MAD (96 atoms): 2,784 s on 8 vCPUs (Intel Xeon).", "tighter r²SCAN relaxations of the phases in our DFT code (96 atoms): 507 s on 8 vCPUs (Intel Xeon).", "r²SCAN single points in our DFT code, with a search for lower electronic states (96 atoms): 1,032 s on 8 vCPUs (Intel Xeon).", "the phases, bands and saddle relaxed again in PBEsol, in our DFT code, with steps from PET-MAD (96 atoms): 4,598 s on 8 vCPUs (Intel Xeon).", "tighter PBEsol relaxations of the phases in our DFT code (96 atoms): 364 s on 8 vCPUs (Intel Xeon).", "PBEsol single points in our DFT code, with a search for lower electronic states (96 atoms): 1,870 s on 8 vCPUs (Intel Xeon).", "the phases, bands and saddle relaxed again in LDA, in our DFT code, with steps from PET-MAD (96 atoms): 3,690 s on 8 vCPUs (Intel Xeon).", "tighter LDA relaxations of the phases in our DFT code (96 atoms): 403 s on 8 vCPUs (Intel Xeon).", "LDA single points in our DFT code, with a search for lower electronic states (96 atoms): 672 s on 8 vCPUs (Intel Xeon).", "HSE06 single points in our DFT code, with a search for lower electronic states (96 atoms): 7,032 s on 16 vCPUs (AMD EPYC).", "r²SCAN+rVV10 single points in our DFT code, with a search for lower electronic states and Berry phases (96 atoms): 3,128 s on 8 vCPUs (Intel Xeon).", "r²SCAN single points in our DFT code, with a search for lower electronic states and Berry phases (96 atoms): 3,345 s on 8 vCPUs (Intel Xeon).", "PBEsol single points in our DFT code, with a search for lower electronic states and Berry phases (96 atoms): 2,844 s on 8 vCPUs (Intel Xeon).", "LDA single points in our DFT code, with a search for lower electronic states and Berry phases (96 atoms): 1,613 s on 8 vCPUs (Intel Xeon)."]}